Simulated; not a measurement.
{"formula": "Co7Al12", "space_group": "P-1", "property": "orbital make-up of the electronic states", "method": {"name": "r²SCAN, with Löwdin's projections of the states", "program": "our DFT code", "known_error": "In our tests on 61 crystals, our DFT code and VASP agreed within 0.05 eV on a centre and 1 point on a share nine times in ten, but another choice of orbitals often changes a share by 10 to 60% of itself, and typically moves a centre by 0.1 eV, or by 0.3 for an early metal's d and 0.7 for a metal's p."}, "notes": ["Our DFT code projects the states on free atoms' orbitals, made orthogonal by Löwdin's method, and our own script averages over energy, so counts and shares are approximate.", "A shell's centre is the mean energy of the middle 80% of its filled states, over all its element's atoms, and its marks are the means around their 10% and 90% points. Its count includes its share of the bonds, so a formally empty shell has one too.", "Energies are from the Fermi level, and states are counted down to −12 eV, or −17 for Al 3p. A shell may have gaps between its marks, so its centre is a mean and needn't be a level. Weight in a distant band can pull a mark far out, and the centre too.", "Densities of states are of both spins, and are converged to about 5%, except beside narrow peaks and in dips. Those at the Fermi level are averaged over about 0.1 eV, so beside a steep edge they take in its tail.", "The rest of the states lies in shells that aren't named, such as most elements' outer s, or in no orbital, as between the atoms. Most metals' empty p shells aren't projected on, so their neighbours' counts and shares take in part of that weight.", "The remaining notes are on the crystal's structure and ground state.", "r²SCAN puts the magnetic metals Cr, Fe and Co too low in energy beside many of their compounds, so one that has been made can seem unstable, most of all where that element is among its competing phases.", "r²SCAN can give a metal moments that are too large, or that the real one lacks, and can choose the wrong order."], "caution": "The crystal's structure or ground state is in some doubt; see the notes after the results.", "values": {"filled_shells": {"Co 3d": {"electrons_per_atom": 8.1, "centre_eV": -1.83, "lower_mark_eV": -3.6, "upper_mark_eV": -0.6}, "Al 3p": {"electrons_per_atom": 2.2, "centre_eV": -4.14, "lower_mark_eV": -8.3, "upper_mark_eV": -1.1}}, "states_at_the_fermi_level_per_eV_per_atom": 0.32, "mean_states_per_eV_per_atom_in_ranges_from_the_fermi_level": {"−1.5 to 0 eV": 0.96, "−0.3 to 0 eV": 0.51, "0 to 0.3 eV": 0.22, "0 to 1.5 eV": 0.31}, "shares_at_the_fermi_level_percent": {"Co 3d": 65, "Al 3p": 25, "the rest": 9}, "states_at_the_fermi_level_per_eV_per_atom_of_its_element": {"Co 3d": 0.56, "Al 3p": 0.13}}, "structure": {"cell": {"a": 4.68, "b": 6.308, "c": 8.667, "alpha": 88.38, "beta": 73.99, "gamma": 83.53}, "sites": [["Co", "1a", 0, 0, 0], ["Co", "2i", 0.1139, 0.3584, 0.1125], ["Co", "2i", 0.2443, 0.5197, 0.5818], ["Co", "2i", 0.4346, 0.8566, 0.4038], ["Al", "2i", 0.1195, 0.1874, 0.4913], ["Al", "2i", 0.1857, 0.2932, 0.8235], ["Al", "2i", 0.256, 0.8589, 0.7015], ["Al", "2i", 0.2889, 0.5405, 0.3023], ["Al", "2i", 0.338, 0.0031, 0.1653], ["Al", "2i", 0.3397, 0.6659, 0.97]], "relaxed_in": "r²SCAN", "starting_structure": "a guess, made by putting other elements into another crystal's structure, and relaxing or resizing it with learned potentials"}, "ground_state": {"method": "r²SCAN", "program": "our DFT code", "energy_above_hull_meV_per_atom": 66, "magnetic_order": "antiferromagnetic", "kind_of_order_is_decided_in_this_method": false}, "notes_on_the_results": {"notes": ["Within 1.5 eV of the Fermi level the density of states, per eV and atom and averaged over about 0.1 eV, is highest (1.36) at the lower end of that range. Within 1.5 eV of the Fermi level it is lowest (0.20) at +0.25 eV.", "The remaining notes are on the crystal's structure and ground state.", "The magnetic order is undecided, since the lowest states are too close to rank with confidence."]}, "run_times": {"this_property": ["Our DFT code, r²SCAN single point with density of states (38 atoms, 120 k-points, 720-point k-mesh for the density of states, spin-polarised): 7.2 min on 16 vCPUs (AMD EPYC)."]}}